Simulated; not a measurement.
{"formula": "Ag2Au", "space_group": "C2/m", "property": "relaxed structure and formation energy", "method": {"name": "r²SCAN", "program": "dft", "known_error": "On alloys and other crystals with few anions or none in our tests, it missed measured formation enthalpies by 0.05 eV per atom and volumes by 1.5% on average. Its competing phases and elements may have used any of our builds. Put on one zero, their energies agreed within 0.13 meV per atom in nine of ten, but about one magnetic run in fifty ended in another state."}, "notes": ["A learned potential took the relaxation's first steps, and DFT finished it. No distortion of lower symmetry was looked for, except any that an order of spins or orbitals brings, so the crystal may be unstable against one.", "The values with spin–orbit coupling rest on a further run, with no atom moved. All the others leave it out.", "The hull is built from a list of measured and predicted phases of these elements, in the same method. Most of those were relaxed by a learned potential and then loosely by DFT, which in a few left the potential's cell as it was.", "In our tests the cohesive energies of 22 transition metals missed by 0.4 eV per atom on average, and a compound carries its elements' errors in proportion.", "The states at the Fermi level are averaged over about 0.1 eV.", "A label such as Ag1 counts that element's sites, in the structure's order.", "The formation energy is relative to fcc Ag and fcc Au."], "structure": {"cell": {"a": 10.831, "b": 2.881, "c": 6.95, "beta": 105.74}, "sites": [["Ag", "4i", 0.0274, 0, 0.3063], ["Ag", "4i", 0.363, 0, 0.9742], ["Au", "4i", 0.3041, 0, 0.357]], "relaxed_in": "r²SCAN", "before_relaxation": {"source": "a calculated one from the Alexandria database", "space_group": "C2/m", "cell": {"a": 10.934, "b": 2.923, "c": 7.009, "beta": 106.15}, "sites": [["Ag", "4i", 0.0257, 0, 0.3038], ["Ag", "4i", 0.3617, 0, 0.972], ["Au", "4i", 0.3053, 0, 0.361]]}}, "values": {"formation_energy_eV_per_atom": -0.047, "energy_above_hull_meV_per_atom": 19, "cohesive_energy_eV_per_atom": 3.1, "band_gap_eV": 0.0, "states_at_fermi_level_per_eV_per_atom": 0.26, "unenhanced_sommerfeld_coefficient_mJ_per_K2_per_mol_of_atoms": 0.61, "density_g_per_cm3": 13.14, "volume_Å3_per_atom": 17.39, "magnetic_order": "none", "formation_energy_with_spin_orbit_eV_per_atom": -0.045, "band_gap_with_spin_orbit_eV": 0.0, "states_at_fermi_level_with_spin_orbit_per_eV_per_atom": 0.27, "dimensions_of_bonding": 3, "is_polar": false, "nearest_neighbours_Å": {"Ag–Ag": 2.88, "Au–Au": 2.88}, "neighbours": {"Ag1": "7 Ag at 2.88 to 2.92 Å and 5 Au (3 at 2.92 and 2 at 2.93 Å) [anticuboctahedron]", "Ag2": "9 Ag at 2.88 to 2.95 Å and 3 Au at 2.90 Å [anticuboctahedron]", "Au": "4 Au (2 at 2.88 and 2 at 2.94 Å) and 8 Ag (3 at 2.90, 3 at 2.92 and 2 at 2.93 Å) [anticuboctahedron]"}, "lowest_mixture_of_other_formulas": [{"formula": "Ag3Au", "space_group": "Pm-3m", "share_of_atoms": 0.533, "formation_energy_eV_per_atom": -0.059, "structure_is_from": "the Materials Project"}, {"formula": "Ag4Au3", "space_group": "Immm", "share_of_atoms": 0.467, "formation_energy_eV_per_atom": -0.074, "structure_is_from": "Alexandria"}], "energy_above_that_mixture_meV_per_atom": 19}, "notes_on_the_results": {"notes": ["Another structure of this formula, one from Alexandria in space group Immm, lies 18 meV per atom below the crystal. That structure has a formation energy of −0.065 eV per atom and 17.3 Å³ per atom, and is listed with 3 atoms in its primitive cell. On its own mesh of k-points, that structure's gap is zero in r²SCAN.", "No lower state came from starting with parallel spins."]}, "run_times": {"relaxation_and_ground_state": ["The learned potential PET-MAD, first guess at the structure, which DFT may not use (6 atoms): 7 s on 4 vCPUs (AMD EPYC).", "r²SCAN single point, 5 runs (6 atoms): from 11 s (96 k-points, spin-polarised) to 31 s (972 k-points) on 4 vCPUs (Intel Xeon), summing to 89 s.", "r²SCAN relaxation, 2 runs (6 atoms): 6 s (400 k-points, 6 steps) and 26 s (972 k-points, 5 steps) on 16 vCPUs.", "r²SCAN single point with band energies (6 atoms, 480 k-points, bands at 614 k-points): 18 s on 16 vCPUs (Intel Xeon).", "r²SCAN single point with density of states (6 atoms, 225 k-points, 1,800-point k-mesh for the density of states): 8 s on 16 vCPUs (Intel Xeon).", "r²SCAN+SOC single point with density of states (6 atoms, 225 k-points, 1,800-point k-mesh for the density of states): 22 s on 16 vCPUs (AMD EPYC).", "Together these used 28 vCPU-minutes."]}}